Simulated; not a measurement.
{"formula": "Ti3VZn4", "space_group": "Pmmm", "property": "magnetic ground state among collinear orders", "method": {"name": "r²SCAN", "program": "dft", "known_error": "On metals of V to Ni other than oxides and halides in our tests, it told rightly whether a magnet has a net moment or is an antiferromagnet in 82 of 96, made strong magnets' net moments 14% too large on average, and gave moments to 13 of 22 that have no magnetic order. Its competing phases and elements may have used any of our builds. Put on one zero, their energies agreed within 0.13 meV per atom in nine of ten, but about one magnetic run in fifty ended in another state."}, "notes": ["The moments are spins alone, and a site's is that within a sphere whose radius is about 0.4 of its atom's shortest bond.", "A label such as Ti1 counts that element's sites, in the structure's order.", "Plain r²SCAN's moments in the antiferromagnetic metals that we tested were about right where the measured ones are large, but 1 to 2 μB too high where those are about 2 μB or less. Plain r²SCAN also gives moments, small or large, to many metals that have no magnetic order."], "caution": "Some of these results are doubtful; see the notes after them.", "values": {"magnetic_order": "antiferromagnetic", "kind_of_order_is_decided_in_this_method": true, "net_moment_μB_per_formula_unit": 0.0, "site_moments_μB": {"Ti1": [0.83, -0.83], "Ti2": [0.71, -0.71, 0.58, -0.58], "V": [1.75, -1.75]}, "list_of_orders": [{"order": "the ground state's order (spins opposed in half of the Ti2–V pairs at 2.73 Å, none of the Ti1–Ti2 pairs at 2.78 Å, half of the Ti1–V pairs at 3.88 Å, none of the Ti2–Ti2 pairs at 3.91 Å and 2/3 at 3.96 Å)", "energy_meV_per_magnetic_atom": -118}, {"order": "spins opposed in all of the Ti2–V pairs at 2.73 Å, none of the Ti1–Ti2 pairs at 2.78 Å, all of the Ti1–V pairs at 3.88 Å, none of the Ti2–Ti2 pairs at 3.91 Å and 2/3 at 3.96 Å", "energy_meV_per_magnetic_atom": -115}, {"order": "spins opposed in none of the Ti2–V pairs at 2.73 Å, none of the Ti1–Ti2 pairs at 2.78 Å, none of the Ti1–V pairs at 3.88 Å, none of the Ti2–Ti2 pairs at 3.91 Å and 2/3 at 3.96 Å", "energy_meV_per_magnetic_atom": -96}, {"order": "parallel spins", "energy_meV_per_magnetic_atom": 0}]}, "structure": {"cell": {"a": 3.959, "b": 3.909, "c": 7.75}, "sites": [["Ti", "1a", 0, 0, 0], ["Ti", "2r", 0, 0.5, 0.2545], ["V", "1c", 0, 0, 0.5], ["Zn", "1f", 0.5, 0.5, 0], ["Zn", "1h", 0.5, 0.5, 0.5], ["Zn", "2s", 0.5, 0, 0.2558]], "relaxed_in": "r²SCAN", "starting_structure": "a calculated one from the Alexandria database"}, "ground_state": {"method": "r²SCAN", "program": "dft", "energy_above_hull_meV_per_atom": 32}, "notes_on_the_results": {"notes": ["By their coarse meshes of k-points, the list's energies can be several meV off.", "Spins are parallel out to 3.91 Å, and opposed in all of the V–V pairs at 3.96 Å and in all at 5.56 Å. The spins form alternating (101) layers, 3.5 Å apart.", "This is the lowest state found from 14 collinear starts. The list's distances and energies, per V, are from rougher runs with fewer k-points, on the structure relaxed from parallel spins. With the two compared states relaxed and with the full k-points, this state lies 114 meV per V below parallel spins. The list leaves out further states, from −71 up.", "In its magnetic order, a distortion shifts atoms by up to 0.01 Å, which is averaged out in the structure that is given."]}}